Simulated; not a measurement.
{"formula": "MgZn2O3", "space_group": "Immm", "property": "Seebeck coefficient against doping and temperature", "of": {"carriers": "electrons"}, "method": {"name": "Boltzmann equation at a constant relaxation time, on r²SCAN's bands with spin–orbit coupling", "program": "The DFT code and BoltzTraP2 26.3.1", "known_error": "In our only tests with gaps over 1 eV in r²SCAN, on three oxides and TiCoSb, whose gaps reach 2.2 eV, it fell short of all 14 measured coefficients, typically by a third."}, "notes": ["BoltzTraP2 interpolated the bands from 628 k-points that symmetry leaves distinct, and misses further points near the edges by about 1 meV.", "Each mass is that of one parabolic band with as many electrons and the same conductivity or Seebeck coefficient.", "The values without an axis are for grains of all orientations side by side.", "While one sign of carrier conducts, the coefficient depends on how the relaxation time changes with energy, and not on its length. The second set of values has scattering in proportion to the density of states, which in doped crystals missed measurements by more, nearly always falling short, and sometimes had the wrong sign.", "The highest power factor is sought among the dopings of 10¹⁷ to 10²¹ per cm³ that give the coefficient the carriers' own sign, and leave the Fermi level within 0.5 eV of the gap.", "Doping only moves the Fermi level in the static crystal's bands, which is crude at 10²¹ per cm³. Phonon drag and polarons are left out, and whether the crystal can be so doped or so heated isn't calculated.", "The remaining notes are on the crystal's structure and ground state.", "The gap of an oxide of Zn, Cd, In or tetravalent Sn in r²SCAN is often half the real one."], "caution": "Some of these results are doubtful; see the notes after them.", "values": {"net_doping_per_cm3": [1e+18, 1e+19, 1e+20, 1e+21], "seebeck_coefficient_microvolt_per_K": {"300 K": [-324, -144, -38, null], "600 K": [-414, -222, -75, null], "900 K": [-468, -273, -108, null]}, "seebeck_coefficient_with_scattering_by_density_of_states_microvolt_per_K": {"300 K": [-276, -107, -21, null], "600 K": [-364, -177, -45, null], "900 K": [-416, -224, -68, null]}, "seebeck_coefficient_by_axis_microvolt_per_K": {"a": {"300 K": [-324, -144, -38, null], "600 K": [-414, -222, -75, null], "900 K": [-468, -273, -107, null]}, "b": {"300 K": [-324, -144, -39, null], "600 K": [-414, -223, -75, null], "900 K": [-468, -274, -108, null]}, "c": {"300 K": [-324, -144, -38, null], "600 K": [-414, -222, -75, null], "900 K": [-467, -273, -107, null]}}, "conductivity_over_relaxation_time_1e18_per_ohm_m_s": {"300 K": [0.1, 1.0, 9.3, null], "600 K": [0.1, 0.99, 9.2, null], "900 K": [0.097, 0.96, 9.0, null]}, "conductivity_over_relaxation_time_by_axis_1e18_per_ohm_m_s": {"a": {"300 K": [0.11, 1.0, 9.4, null], "600 K": [0.1, 1.0, 9.3, null], "900 K": [0.099, 0.98, 9.1, null]}, "b": {"300 K": [0.1, 1.0, 9.2, null], "600 K": [0.099, 0.98, 9.1, null], "900 K": [0.096, 0.96, 8.9, null]}, "c": {"300 K": [0.1, 1.0, 9.2, null], "600 K": [0.099, 0.98, 9.1, null], "900 K": [0.096, 0.95, 8.9, null]}}, "fermi_level_above_the_conduction_band_bottom_eV": {"300 K": [-0.03, 0.05, 0.28, null], "600 K": [-0.12, 0.02, 0.27, null], "900 K": [-0.23, -0.04, 0.25, null]}, "conductivity_mass_in_electron_masses": {"300 K": [0.27, 0.28, 0.3, null], "600 K": [0.28, 0.28, 0.31, null], "900 K": [0.29, 0.29, 0.31, null]}, "seebeck_mass_in_electron_masses": {"300 K": [0.27, 0.27, 0.28, null], "600 K": [0.27, 0.27, 0.28, null], "900 K": [0.27, 0.27, 0.28, null]}, "highest_power_factor_over_relaxation_time_1e10_W_per_m_K2_s": {"300 K": 2.1, "600 K": 5.9, "900 K": 11}, "doping_at_that_power_factor_per_cm3": {"300 K": 1e+19, "600 K": 4e+19, "900 K": 6e+19}, "seebeck_coefficient_at_that_power_factor_microvolt_per_K": {"300 K": -131, "600 K": -131, "900 K": -135}, "gap_of_these_bands_eV": 2.41}, "structure": {"cell": {"a": 3.007, "b": 4.246, "c": 9.005}, "sites": [["Mg", "2a", 0, 0, 0], ["Zn", "4i", 0, 0, 0.3324], ["O", "2d", 0.5, 0, 0.5], ["O", "4j", 0.5, 0, 0.1633]], "relaxed_in": "r²SCAN", "starting_structure": "a calculated one from the Alexandria database"}, "ground_state": {"method": "r²SCAN", "program": "dft", "energy_above_hull_meV_per_atom": 65, "magnetic_order": "none"}, "notes_on_the_results": {"notes": ["The bands have a gap of 2.41 eV, against a gap of 2.41 eV without spin–orbit coupling.", "Within 0.3 eV of their bottom, the conduction bands have minima at Γ (one valley).", "A null Seebeck coefficient at one doping is where the Fermi level would lie over 0.5 eV beyond the gap, which wasn't calculated.", "The remaining notes are on the crystal's structure and ground state.", "Another structure of this formula, one from Alexandria in space group Cc, lies 18 meV per atom below the crystal."]}, "run_times": {"this_property": ["r²SCAN+SOC single point with band energies, 3 runs (6 atoms, 144 k-points): from 10 s (bands at 110 k-points) to 19 s (bands at 295 k-points) on 16 vCPUs (Intel Xeon), summing to 45 s.", "BoltzTraP2, band interpolation and Boltzmann transport (6 atoms, 5 bands, 628 irreducible k-points): 9 s on 4 vCPUs (AMD EPYC).", "BoltzTraP2, band interpolation and search for valleys (6 atoms, 5 bands, 628 irreducible k-points): 6 s on 4 vCPUs (AMD EPYC).", "Together these used 13 vCPU-minutes."]}}